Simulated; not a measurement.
{"formula": "InIrO4", "space_group": "P2_1/c", "property": "lattice thermal conductivity", "of": {"temperature_K": 600}, "method": {"name": "the phonons' Boltzmann equation with three-phonon, four-phonon and isotope scattering but none by electrons or spins, and wave-like tunnelling between branches, on forces from r²SCAN", "program": "The DFT code, phono3py 4.13 and FourPhonon 1.3, with our own scripts for the force constants", "known_error": "In our test on six metals, against the lattice's part in published calculations that have the electrons' scattering, three came within 15% and three were about 2 to 4 times too high, and four carbides and nitrides that we checked for their high values were 4 to 9 times too high."}, "notes": ["The crystal is taken as perfectly ordered, and any mixing of its elements on one kind of site, as in a solid solution, would usually lower the conductivity, and greatly if their masses differ widely.", "The conductivity is a mean over directions, for the perfect lattice as it is at 0 K, whether or not that survives to this temperature.", "The force constants were fitted to the forces in 58 randomly displaced supercells, without the long-range forces of Born charges, which need a gap.", "The forces are those of the antiferromagnetic state that was calculated, at 0 K. Heat that the spins carry is left out, and so is their scattering of phonons. That scattering would lower the lattice's part, above all where the spins are disordered.", "In r²SCAN the crystal has no gap, or one of under 0.1 eV. Heat that electrons carry, which is most of a good metal's, is left out, and so is their scattering of phonons. In our test, InAs, InSb and black phosphorus, whose calculated gaps are under 0.1 eV, came within 13% of their measured conductivities. Cu, TiC and θ-TaN came within 15% of the lattice's part in published calculations that have that scattering, but W was 4 times as high. Al was about 2 to 3.5 times as high as published even without it. TiN, HfN, TaC and NbC, which were checked for their high values, were 4 to 9 times as high as published lattice parts.", "The strongest bonds set the cubic forces' share, which says little of a loosely held atom.", "The carriers' medians are weighted by the heat that each mode carries, and that of the free path needn't be the product of the other two. These medians follow whichever modes still carry the heat, so more scattering can raise them.", "Branches are counted from the lowest at each wavevector.", "The phonons' mesh has 729 wavevectors, and a listed mode's share of the heat is that of all its equivalent wavevectors together. The modes nearest Γ also stand for the longer waves that the mesh misses, so their shares, and those of the lowest frequencies, depend on the mesh.", "Tunnelling between branches is in the conductivity, and is left out of the shares of the heat and of the medians.", "The grains' walls are taken to scatter every phonon. The values by axis within one grain have the bulk crystal's tunnelling.", "The heat capacity and the diffusivity too are the vibrations' alone.", "The supercells' electrons are smeared by 0.2 eV, which weakens any anomaly that comes from the Fermi surface.", "Wavevectors q are in the reciprocal axes of the conventional cell.", "The values leave out spin–orbit coupling.", "The remaining notes are on the crystal's structure and ground state.", "Without a U, r²SCAN can turn an insulating oxide or halide with moments into a metal.", "The magnetic orders were compared without spin–orbit coupling, which is strong on Ir, and can change which is lowest.", "r²SCAN can give a metal moments that are too large, or that the real one lacks, and can choose the wrong order."], "caution": "The crystal's structure or ground state is in some doubt; see the notes after the results.", "structure": {"cell": {"a": 5.741, "b": 4.683, "c": 5.545, "beta": 108.92}, "sites": [["In", "2a", 0, 0, 0], ["Ir", "2d", 0.5, 0, 0.5], ["O", "4e", 0.1693, 0.1601, 0.3713], ["O", "4e", 0.3709, 0.7104, 0.6739]], "relaxed_in": "r²SCAN", "starting_structure": "a calculated one from the Open Quantum Materials Database"}, "values": {"conductivity_W_per_m_K": 7.4, "conductivity_by_axis_W_per_m_K": {"a": 6.8, "b": 6.6, "c": 7.9}, "principal_conductivities_W_per_m_K": [6.4, 6.6, 9.1], "isotopically_pure_conductivity_W_per_m_K": 7.4, "conductivity_in_100_nm_grains_W_per_m_K": 5.4, "conductivity_by_axis_within_one_100_nm_grain_W_per_m_K": {"a": 4.9, "b": 5.0, "c": 5.8}, "frequency_below_which_heat_is_carried_in_100_nm_grains_cm-1": {"50%": 94, "90%": 239}, "percent_of_heat_by_the_lowest_three_branches_in_100_nm_grains": 56, "lattice_thermal_diffusivity_mm2_per_s": 2.3, "isochoric_heat_capacity_MJ_per_m3_K": 3.24, "heat_carriers": {"median_free_path_nm": 21, "median_speed_km_per_s": 3.0, "median_lifetime_ps": 6.4, "percent_of_heat_capacity_that_carries_half_the_heat": 1.4}, "frequency_below_which_heat_is_carried_cm-1": {"50%": 75, "90%": 207}, "percent_of_heat_by_frequency_cm-1": {"0 to 50": 30, "50 to 100": 33, "100 to 150": 17, "150 to 200": 9, "200 to 250": 4, "250 to 300": 2, "over 300": 4}, "percent_of_heat_by_branch": {"1": 31, "2": 18, "3": 18, "4": 3, "5": 6, "6": 4, "7 to 36": 21}, "modes_that_carry_the_most_heat": [{"branch": 3, "at": "q = (0, 0, 1/9)", "equivalent_wavevectors": 2, "frequency_cm-1": 46, "speed_km_per_s": 6.6, "lifetime_ps": 28, "percent_of_heat": 2.3}, {"branch": 1, "at": "q = (1/9, 0, 0)", "equivalent_wavevectors": 2, "frequency_cm-1": 21, "speed_km_per_s": 3.0, "lifetime_ps": 130, "percent_of_heat": 2.2}, {"branch": 1, "at": "q = (0, 0, 1/9)", "equivalent_wavevectors": 2, "frequency_cm-1": 22, "speed_km_per_s": 3.1, "lifetime_ps": 110, "percent_of_heat": 2.1}, {"branch": 1, "at": "q = (1/9, 0, −1/9)", "equivalent_wavevectors": 2, "frequency_cm-1": 26, "speed_km_per_s": 3.3, "lifetime_ps": 76, "percent_of_heat": 1.6}, {"branch": 1, "at": "q = (0, 1/9, 1/9)", "equivalent_wavevectors": 4, "frequency_cm-1": 27, "speed_km_per_s": 3.0, "lifetime_ps": 45, "percent_of_heat": 1.5}, {"branch": 3, "at": "q = (0, 1/9, 0)", "equivalent_wavevectors": 2, "frequency_cm-1": 43, "speed_km_per_s": 5.3, "lifetime_ps": 22, "percent_of_heat": 1.4}, {"branch": 3, "at": "q = (1/9, 0, 0)", "equivalent_wavevectors": 2, "frequency_cm-1": 43, "speed_km_per_s": 6.4, "lifetime_ps": 18, "percent_of_heat": 1.4}, {"branch": 1, "at": "q = (1/9, 1/9, 0)", "equivalent_wavevectors": 4, "frequency_cm-1": 28, "speed_km_per_s": 3.1, "lifetime_ps": 37, "percent_of_heat": 1.3}], "heat_capacity_weighted_anharmonic_linewidth_percent_of_frequency": 2.0, "cubic_forces_at_classical_thermal_displacements_percent_of_harmonic": 19, "four_phonon_percent_of_heat_carrying_phonons_scattering": 10, "tunnelling_percent_of_conductivity": 4}, "ground_state": {"method": "r²SCAN", "program": "dft", "energy_above_hull_meV_per_atom": 24, "magnetic_order": "antiferromagnetic"}, "notes_on_the_results": {"notes": ["The direction of the lowest principal value lies 22° from a.", "The conductivity would be 11% higher without four-phonon scattering, and unchanged in the relaxation-time approximation.", "Our own correction for the longest sound waves, which phono3py's mesh samples poorly, gives 11% of the conductivity.", "Tunnelling isn't calculated again for the mean values without four-phonon scattering, with one isotope of each element and in grains, but is held at 0.32 W/(m K).", "By the fitted force constants, the lowest optical mode at Γ is 101 cm⁻¹, with 81% of its kinetic energy on In and 16% on Ir; and the lowest mode of the waves that double the cell, at q = (1/2, 1/2, 1/2), is 62 cm⁻¹, with 59% of its kinetic energy on In and 33% on Ir.", "A separate calculation of its harmonic spectrum, by frozen waves, found no imaginary mode at its own wavevectors.", "The remaining notes are on the crystal's structure and ground state.", "By the formula's charges, its Ir has four 5d electrons, and in an octahedron spin–orbit coupling usually leaves such an ion with no moment (J = 0). So the real crystal may well have no moments on Ir, and no order of them. In our tests K₂OsBr₆ and Ba₂YIrO₆ kept their moments even with the coupling, though both are really non-magnetic (Warzanowski et al., doi:10.1103/PhysRevB.108.125120, 2023; and Hammerath et al., arXiv:1707.06027, 2017)."]}, "run_times": {"this_property": ["Drawing of randomly displaced supercells: 3 s on 4 vCPUs (AMD EPYC).", "r²SCAN single point, 62 runs (spin-polarised): from 63 s (72 atoms, 24 k-points) to 6.0 min (120 atoms, 36 k-points) on 16 vCPUs (AMD EPYC), summing to 2.7 h.", "phono3py and FourPhonon, phonon Boltzmann transport with three-phonon scattering and randomly sampled four-phonon processes, after a fit of force constants to given forces (12 atoms, 729 three-phonon q-points): 6.1 min on 16 vCPUs (AMD EPYC).", "Together these used 45 vCPU-hours."]}}